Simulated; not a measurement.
{"material": "amorphous Ti₀.₆Mg₀.₄O₁.₆ on GaN", "family": "amorphous insulators on GaN and silicon carbide", "design": {"channel": "GaN", "host": "Ti", "guest": "Mg", "share": 0.4, "nitrogen": 0}, "what": "one cell of amorphous Ti₀.₆Mg₀.₄O₁.₆", "formula": "Mg17Ti26O69", "method": "Quenched from the melt with the learned potential PET-MAD, which also gave the vibrations, and relaxed with its cell in r²SCAN (our DFT code). The gap with vibrations is from one snapshot, so its difference from the gap at rest is noisy. A gap is at Γ. It passes over one filled level for every 20 anions, and up to as many empty ones that are spread over fewer than ten atoms. The optical permittivity is from r²SCAN in VASP.", "check_against_measurements": {"summary": "Barriers for holes were compared with 18 photoemission values from three groups, mostly of simple oxides on GaN. A change of insulator within one group's values was 0.63 eV off, against 1.03 eV for predicting no change, but among the metal oxides alone it was hardly better than predicting no change. Barriers for electrons failed the same check (1.6 eV off, no better than no change), and oxynitrides, the interface's own dipole and the other properties are unchecked.", "properties": {"barrier for holes": {"bar": "missed, with an error in a change of 0.63 eV, where 0.5 was allowed and predicting no change gives 1.03", "least_change_taken_as_resolved": "0.65 eV"}}, "failed": {"barrier for electrons": "an error in a change of 1.63 eV, against a bar of 0.50 and 1.60 for predicting no change"}}, "caveats": ["The hybrid's gaps of these glasses can miss those of real films by about 2 eV either way. Silica's is 9.9 eV against a measured 8.9 (Afanas'ev and Stesmans, 2000), and MgO's barriers on GaN are 2.3 eV for holes and 0.1 for electrons, against a measured 1.2 and 2.8 (Supardan and colleagues, 2019)."], "caution": "Some of these results are doubtful; see the notes after them.", "quench_ps": 15.0, "partly_crystallised": false, "density_g_cm3": 3.384, "optical_permittivity_zz": 4.048, "gap_ev": {"r2scan": 3.474, "hse06": 4.692, "dielectric_dependent_pbe0": 5.433, "dielectric_dependent_pbe0_with_vibrations": 5.133}, "cations": {"Mg": {"anions_around": 5.471, "median_bond_angstrom": 2.073}, "Ti": {"anions_around": 5.346, "median_bond_angstrom": 1.902}}, "largest_force_left_ev_angstrom": 0.036, "structure_from_learned_potential": {"lattice_angstrom": [[11.06, 0.0, 0.0], [0.0, 11.06, 0.0], [0.0, 0.0, 11.06]], "sites_fractional": [["Mg", 0.1788, 0.9971, 0.1324], ["O", 0.1804, 0.4155, 0.1258], ["Ti", 0.7279, 0.5428, 0.7698], ["O", 0.5272, 0.1425, 0.8429], ["Ti", 0.7737, 0.4754, 0.3379], ["Mg", 0.5827, 0.8952, 0.5623], ["Mg", 0.9782, 0.471, 0.5678], ["O", 0.6032, 0.4437, 0.7636], ["O", 0.886, 0.0313, 0.6396], ["O", 0.3327, 0.9335, 0.0651], ["O", 0.7733, 0.6411, 0.3481], ["Ti", 0.7056, 0.0916, 0.3544], ["Ti", 0.6575, 0.1619, 0.9462], ["O", 0.8322, 0.5599, 0.6314], ["O", 0.0531, 0.8556, 0.1053], ["O", 0.3355, 0.9034, 0.3306], ["O", 0.4063, 0.5249, 0.5628], ["Ti", 0.1722, 0.2458, 0.4963], ["O", 0.2148, 0.9311, 0.593], ["Mg", 0.8045, 0.6327, 0.0257], ["O", 0.0531, 0.162, 0.5584], ["O", 0.3225, 0.1457, 0.1935], ["Mg", 0.5366, 0.2851, 0.2272], ["Ti", 0.3403, 0.5257, 0.1587], ["O", 0.4255, 0.6174, 0.2688], ["O", 0.7767, 0.8046, 0.0912], ["O", 0.02, 0.2304, 0.8316], ["O", 0.0272, 0.6039, 0.2318], ["O", 0.2407, 0.6605, 0.6755], ["O", 0.8949, 0.3209, 0.6377], ["Ti", 0.2027, 0.9657, 0.4116], ["Ti", 0.79, 0.339, 0.1209], ["O", 0.6555, 0.9522, 0.7167], ["O", 0.7484, 0.1832, 0.7832], ["O", 0.0413, 0.8029, 0.715], ["Mg", 0.3891, 0.7528, 0.9965], ["Mg", 0.0036, 0.1678, 0.2652], ["O", 0.954, 0.3277, 0.1792], ["Ti", 0.7308, 0.652, 0.5336], ["O", 0.9375, 0.0689, 0.1279], ["O", 0.3804, 0.4141, 0.8635], ["O", 0.0757, 0.6199, 0.5105], ["Ti", 0.7977, 0.9754, 0.7881], ["Mg", 0.0851, 0.0905, 0.724], ["O", 0.4727, 0.3408, 0.3939], ["O", 0.0715, 0.8509, 0.4502], ["Mg", 0.8987, 0.9297, 0.4767], ["Ti", 0.0828, 0.6896, 0.101], ["Ti", 0.635, 0.9108, 0.079], ["Ti", 0.1324, 0.7708, 0.5971], ["O", 0.2789, 0.1233, 0.4537], ["Mg", 0.381, 0.2574, 0.7844], ["O", 0.5448, 0.1221, 0.3167], ["O", 0.8894, 0.8515, 0.3073], ["Ti", 0.873, 0.3005, 0.8067], ["Ti", 0.8638, 0.1756, 0.5545], ["Mg", 0.6036, 0.1438, 0.6743], ["O", 0.3337, 0.18, 0.9532], ["Ti", 0.4116, 0.0301, 0.9528], ["O", 0.9796, 0.6632, 0.979], ["O", 0.7021, 0.1825, 0.5201], ["O", 0.1126, 0.2886, 0.3465], ["O", 0.309, 0.7082, 0.4632], ["O", 0.4348, 0.8303, 0.6416], ["O", 0.2632, 0.1437, 0.7031], ["O", 0.1152, 0.029, 0.2949], ["O", 0.5459, 0.0641, 0.0655], ["O", 0.4376, 0.6629, 0.8243], ["O", 0.5702, 0.7522, 0.4422], ["O", 0.1689, 0.4025, 0.5617], ["O", 0.6309, 0.6741, 0.6675], ["O", 0.992, 0.0015, 0.8765], ["O", 0.4812, 0.045, 0.5798], ["O", 0.9219, 0.4498, 0.3939], ["Ti", 0.2339, 0.5473, 0.4892], ["O", 0.722, 0.3087, 0.2728], ["Ti", 0.4011, 0.6762, 0.6596], ["Ti", 0.8881, 0.9135, 0.162], ["Ti", 0.3459, 0.0001, 0.6673], ["O", 0.8426, 0.2379, 0.9809], ["O", 0.8828, 0.119, 0.3941], ["O", 0.3508, 0.9497, 0.8248], ["Ti", 0.4284, 0.7525, 0.3564], ["O", 0.7373, 0.0046, 0.2088], ["O", 0.6341, 0.2895, 0.0543], ["O", 0.8455, 0.4531, 0.8571], ["O", 0.6693, 0.4768, 0.4733], ["O", 0.8325, 0.7726, 0.5256], ["O", 0.4538, 0.5784, 0.0439], ["O", 0.5486, 0.8517, 0.2124], ["Mg", 0.9626, 0.6995, 0.3829], ["Ti", 0.9869, 0.1344, 0.9787], ["O", 0.1273, 0.1626, 0.0589], ["O", 0.5392, 0.8528, 0.9579], ["Ti", 0.52, 0.4076, 0.5299], ["O", 0.2252, 0.5041, 0.3349], ["Mg", 0.4502, 0.1733, 0.4627], ["O", 0.7401, 0.0141, 0.9531], ["Mg", 0.6225, 0.7831, 0.8147], ["Mg", 0.982, 0.8118, 0.8763], ["Ti", 0.492, 0.5173, 0.8908], ["Mg", 0.4384, 0.0078, 0.2191], ["O", 0.4824, 0.2782, 0.6249], ["O", 0.6736, 0.6234, 0.905], ["O", 0.8128, 0.8219, 0.8271], ["O", 0.2439, 0.6631, 0.0792], ["Mg", 0.7005, 0.8114, 0.32], ["O", 0.7789, 0.4988, 0.147], ["O", 0.4001, 0.371, 0.1466], ["Ti", 0.0727, 0.4283, 0.2508], ["Ti", 0.2773, 0.2548, 0.0917], ["O", 0.7016, 0.9551, 0.4388]]}, "structure_after_r2scan": {"lattice_angstrom": [[10.97, -0.12, 0.161], [-0.12, 11.127, 0.024], [0.161, 0.024, 11.107]], "sites_fractional": [["Mg", 0.1526, 0.994, 0.1243], ["O", 0.1824, 0.4262, 0.1187], ["Ti", 0.7299, 0.5409, 0.7664], ["O", 0.5289, 0.1323, 0.8474], ["Ti", 0.772, 0.4729, 0.3357], ["Mg", 0.586, 0.891, 0.5654], ["Mg", 0.9778, 0.4677, 0.561], ["O", 0.5968, 0.4513, 0.7515], ["O", 0.8882, 0.0297, 0.6365], ["O", 0.3219, 0.9528, 0.0833], ["O", 0.7752, 0.6386, 0.3451], ["Ti", 0.707, 0.0889, 0.3581], ["Ti", 0.659, 0.1537, 0.9505], ["O", 0.8347, 0.5554, 0.6274], ["O", 0.0426, 0.8496, 0.0821], ["O", 0.3398, 0.91, 0.3466], ["O", 0.399, 0.5204, 0.5646], ["Ti", 0.1718, 0.2545, 0.4789], ["O", 0.2196, 0.9302, 0.5971], ["Mg", 0.7942, 0.6327, 0.0273], ["O", 0.0603, 0.163, 0.5552], ["O", 0.3499, 0.1772, 0.2016], ["Mg", 0.5185, 0.2803, 0.2351], ["Ti", 0.3381, 0.5389, 0.1495], ["O", 0.4175, 0.633, 0.2609], ["O", 0.7656, 0.7985, 0.099], ["O", 0.0281, 0.2386, 0.8291], ["O", 0.0242, 0.6053, 0.2262], ["O", 0.2301, 0.664, 0.6796], ["O", 0.8958, 0.3165, 0.6358], ["Ti", 0.2043, 0.9754, 0.4173], ["Ti", 0.7847, 0.3371, 0.121], ["O", 0.6604, 0.9474, 0.7193], ["O", 0.751, 0.1774, 0.787], ["O", 0.038, 0.8079, 0.7196], ["Mg", 0.3763, 0.7547, 0.9638], ["Mg", 0.0086, 0.1677, 0.2563], ["O", 0.9513, 0.3287, 0.1745], ["Ti", 0.7348, 0.6487, 0.5324], ["O", 0.955, 0.0604, 0.1218], ["O", 0.3816, 0.4057, 0.8741], ["O", 0.0738, 0.6228, 0.5061], ["Ti", 0.8019, 0.9758, 0.79], ["Mg", 0.092, 0.0955, 0.7228], ["O", 0.4689, 0.3372, 0.4048], ["O", 0.0733, 0.8573, 0.4528], ["Mg", 0.8997, 0.9292, 0.4715], ["Ti", 0.075, 0.6851, 0.088], ["Ti", 0.6269, 0.9049, 0.0813], ["Ti", 0.1273, 0.774, 0.5989], ["O", 0.2816, 0.1332, 0.4569], ["Mg", 0.387, 0.2503, 0.7925], ["O", 0.547, 0.1182, 0.3272], ["O", 0.8946, 0.852, 0.3006], ["Ti", 0.8753, 0.2971, 0.8047], ["Ti", 0.87, 0.172, 0.551], ["Mg", 0.6069, 0.1368, 0.6794], ["O", 0.3384, 0.1806, 0.9612], ["Ti", 0.4057, 0.0298, 0.961], ["O", 0.9705, 0.6556, 0.9717], ["O", 0.7057, 0.1736, 0.5227], ["O", 0.1131, 0.2914, 0.3328], ["O", 0.3117, 0.7067, 0.4689], ["O", 0.4372, 0.8252, 0.6475], ["O", 0.2737, 0.1238, 0.7263], ["O", 0.1256, 0.0343, 0.2936], ["O", 0.5431, 0.057, 0.0684], ["O", 0.4321, 0.6552, 0.8146], ["O", 0.5702, 0.7491, 0.4423], ["O", 0.1634, 0.4041, 0.5526], ["O", 0.642, 0.6797, 0.6674], ["O", 0.9984, 0.0128, 0.8753], ["O", 0.4813, 0.0387, 0.5909], ["O", 0.9208, 0.4476, 0.3896], ["Ti", 0.2297, 0.5519, 0.4801], ["O", 0.7175, 0.3089, 0.2739], ["Ti", 0.39, 0.6721, 0.653], ["Ti", 0.8795, 0.9144, 0.1573], ["Ti", 0.3495, 0.9827, 0.6854], ["O", 0.8459, 0.2326, 0.9825], ["O", 0.8879, 0.1192, 0.3902], ["O", 0.3471, 0.9235, 0.8468], ["Ti", 0.4324, 0.7604, 0.3544], ["O", 0.7411, 0.0067, 0.2076], ["O", 0.633, 0.2808, 0.056], ["O", 0.8368, 0.4446, 0.8535], ["O", 0.6669, 0.4764, 0.4739], ["O", 0.8415, 0.7677, 0.5183], ["O", 0.4514, 0.5917, 0.0335], ["O", 0.544, 0.8562, 0.2223], ["Mg", 0.9641, 0.7016, 0.3789], ["Ti", 0.9971, 0.1469, 0.9765], ["O", 0.1335, 0.1769, 0.0675], ["O", 0.5389, 0.8422, 0.9629], ["Ti", 0.5169, 0.4065, 0.5378], ["O", 0.219, 0.5096, 0.3281], ["Mg", 0.4543, 0.1693, 0.4772], ["O", 0.7405, 0.0082, 0.9579], ["Mg", 0.6293, 0.7811, 0.8163], ["Mg", 0.9856, 0.8203, 0.8863], ["Ti", 0.4898, 0.5184, 0.8869], ["Mg", 0.4313, 0.016, 0.2246], ["O", 0.4869, 0.2732, 0.6325], ["O", 0.6716, 0.6197, 0.9017], ["O", 0.8162, 0.8252, 0.8348], ["O", 0.2378, 0.6708, 0.0611], ["Mg", 0.7026, 0.8055, 0.3184], ["O", 0.7738, 0.4962, 0.1455], ["O", 0.4062, 0.3914, 0.1461], ["Ti", 0.0689, 0.4329, 0.2425], ["Ti", 0.2869, 0.2677, 0.0938], ["O", 0.7068, 0.9493, 0.4378]]}, "notes_on_the_results": {"known_limit": "Against 12 measured cases on GaN and SiC, ten of this method's conduction edges were within about 0.8 eV, as often high as low. MgO's was about 3 eV too low, and that of an oxide of Al and Ti 1.5 eV too high. So a change in the barrier for electrons between insulators was no better than predicting none. "}, "run_times": ["r²SCAN and HSE06 on the channel's crystal in our DFT code (4 atoms): 11 s on 16 vCPUs (Intel Xeon).", "melt, quench and vibrations of the glass with PET-MAD, 6 runs (112 atoms): 1,407 to 3,600 s each on 4 vCPUs (AMD EPYC, Intel Xeon).", "r²SCAN relaxation of the glass in our DFT code, 6 runs (112 atoms): 219 to 742 s each on 16 vCPUs (AMD EPYC, Intel Xeon).", "levels of the glass in our DFT code, once with HSE06 and twice with dielectric-dependent PBE0, 6 runs (112 atoms): 302 to 437 s each on 16 vCPUs (AMD EPYC).", "melt and quench of the insulator on the channel with PET-MAD, 10 runs (294 atoms): 836 to 1,898 s each on 16 vCPUs (AMD EPYC, Intel Xeon).", "r²SCAN relaxation of the stack in our DFT code, 10 runs (384 atoms): 339 to 1,080 s each on 16 vCPUs (AMD EPYC, Intel Xeon)."]}